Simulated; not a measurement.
{"step": "CH3CH2CH2* → CH3CH2CH* + H*", "face": "CoSi(100)", "about": "Part of a network of reactions for the thermal atomic layer deposition of CoSi on itself. The slab was cut from the crystal at rev-vdW-DF2's lattice (a = 4.419 Å), and is 7.5 Å thick, with its lowest 50% of atoms held and Co and Si outermost. In rev-vdW-DF2 it had the lowest surface energy, by only 1 to 3%, of 29 endings of 6 low-index faces that aren't polar, each in its smallest cell, at chemical potentials midway between those of the film's equilibria with its two neighbouring solids. In rev-vdW-DF2's tests of this slab with Cl, CO and an adatom, a finer k-mesh than the energies' moved an energy of adsorption by up to 0.008 eV (0.5%), a wider cell (where the site was the same) by 0.005 eV (0.3%), and more held layers by 0.01 eV (0.7%), where the percentages are of those energies' mean size. The clean slab has no moment in rev-vdW-DF2, but r²SCAN+rVV10 has a magnetic state that is 20 meV an atom lower, which isn't used.", "method": "Plane-wave PAW DFT in our DFT code. rev-vdW-DF2 made the structures and vibrations, from starts that learned potentials proposed, and r²SCAN+rVV10, optB88-vdW and RPBE are single points on those structures. optB88-vdW is close kin to rev-vdW-DF2, so their agreement shows little, and RPBE has no dispersion, so it binds large fragments too weakly. A star marks what is adsorbed. Each fragment is alone in its cell on a clean face, where a film that grows is crowded and rough. Energies are electronic, with no zero-point energy unless they say so. The slab is Co48Si48, with its lowest 48 atoms held, in a cell of 1.17 nm² by 25 Å, with a dipole correction. Its k-mesh is 2×2 shifted for structures and 3×3 for energies, which are extrapolated from a Gaussian smearing of 0.2 eV. Each energy had a search for lower electronic states. rev-vdW-DF2's also tested for a magnet, and the other methods have spin only where it found one. Wavenumbers are with the slab held still, so by the reduced mass the stretch of a bond to one of its atoms is too low, by up to about half where that atom is much the lighter. Reactants and products are each at their lowest found, and apart, from runs that aren't among those timed here. Atoms count as bonded within 1.22 times the sum of their covalent radii plus 0.1 Å, and hollows of different stacking aren't told apart.", "search": "The learned potential PET-MAD began 18 scans and 40 guesses with the bonds half made, and refined the lowest, which it also tried at 24 other places. Another learned potential climbed from 32 copies of the lowest tops. DFT tried 4 of the lowest paths, and a lower one may exist. Moves between sites and conformers are taken to be faster than the step. One calculator jumped between all these structures, which is the likely cause of any warning on its trajectory's energy.", "known_errors": ["Against 15 barriers of small molecules on Ru, Rh, Ir and NiAl, derived from measurements (three are those of functionals that match molecular beams, one of them RPBE), the mean absolute error was 0.41 eV (46% of the mean size) in rev-vdW-DF2, 0.50 (55%) in r²SCAN+rVV10, 0.35 (39%) in optB88-vdW and 0.16 (18%) in RPBE. On average rev-vdW-DF2 put the 7 from the gas 0.56 eV (77%) too low, the 5 splittings on the surface 0.29 eV (31%) too low and the 3 recombinations 0.28 eV (22%) too high. In rev-vdW-DF2, 29 differences between them of over 0.2 eV (0.87 on average) were 58% off, and 86% had the right sign. So rev-vdW-DF2 missed our pass mark (0.2 eV and 25%, with differences under 50% off and 85% right in sign). RPBE met it. Trends between faces are barely tested. No measured case had a halogen, a precursor or a large ligand, or was on Mo or a silicide.", "A random 162 steps were searched again on PET-MAD alone, about three times as hard and from another seed. In rev-vdW-DF2 its top was over 0.1 eV lower (about 14% of a typical barrier) in 24, and that much higher in 11. Only 10 of the lower ones were converged saddles that lead to the products, and those were at most 0.5 eV lower.", "As a test of the program alone, VASP made r²SCAN+rVV10 single points on the same structures for 1099 steps of smaller fragments without spin. Its barriers differed from our DFT code's by a mean 0.004 eV (0.6% of their mean size), and by at most 0.03."], "outcome": "The top is a saddle that was converged on DFT's forces, with a negative curvature along its mode. DFT relaxations from its two sides gave the structures before and after it. Those could stop at 0.05 eV/Å, so either may be a shelf and no true minimum.", "top_above_the_reactants_eV": {"rev-vdW-DF2": 0.58, "r²SCAN+rVV10": 0.63, "optB88-vdW": 0.59, "RPBE": 0.6, "range": "0.05 eV, 8% of their mean size (0.05 eV without RPBE)"}, "reaction_energy_eV": {"rev-vdW-DF2": 0.39, "r²SCAN+rVV10": 0.38, "optB88-vdW": 0.46, "RPBE": 0.4, "range": "0.08 eV, 20% of their mean size (0.08 eV without RPBE)", "signs": "agree"}, "rates": {"about": "By transition-state theory, at kT/h over the highest in free energy of the top and the two sides, with no tunnelling, diffusion or count of equivalent paths. Where two fragments meet, a constant is per site, and is to be multiplied by both coverages. The adsorbate's atoms vibrate harmonically on a rigid slab, with imaginary modes and those under 50 cm⁻¹ raised to that, which understates the entropy of what is loosely bound.", "°C": [200, 300, 400], "forward": {"rev-vdW-DF2_zero_point_change_to_the_top_eV": -0.12, "rev-vdW-DF2_prefactor_over_the_top_at_300_°C_per_s": "8.9e+12", "log10_rate_constant_per_s": {"rev-vdW-DF2": [8.0, 8.9, 9.6], "r²SCAN+rVV10": [7.4, 8.5, 9.2], "optB88-vdW": [7.8, 8.8, 9.5], "RPBE": [7.8, 8.8, 9.4], "range": [0.6, 0.4, 0.4], "range_without_RPBE": [0.6, 0.4, 0.4]}}, "backward": {"rev-vdW-DF2_zero_point_change_to_the_top_eV": 0.0, "rev-vdW-DF2_prefactor_over_the_top_at_300_°C_per_s": "2.0e+13", "log10_rate_constant_per_s": {"rev-vdW-DF2": [11.3, 11.7, 12.0], "r²SCAN+rVV10": [10.6, 11.2, 11.5], "optB88-vdW": [11.8, 12.1, 12.4], "RPBE": [11.2, 11.6, 11.9], "range": [1.2, 0.9, 0.9], "range_without_RPBE": [1.2, 0.9, 0.9]}}}, "in_rev-vdW-DF2": {"apart": {"CH3CH2CH2*": "C to 1 Si", "CH3CH2CH*": "C to 1 Co and 1 Si; C to 1 Co; H to 1 Co", "H*": "H to 1 Co and 1 Si"}, "along_the_path": {"before": {"eV_against_the_top_on_the_structures_mesh": -0.58, "parting_C1–H3_Å": 1.15, "bonded": "C to 1 Si"}, "top": {"eV_against_the_top_on_the_structures_mesh": 0.0, "parting_C1–H3_Å": 1.89, "bonded": "C to 1 Co and 1 Si; H to 1 Co"}, "after": {"eV_against_the_top_on_the_structures_mesh": 0.0, "parting_C1–H3_Å": 2.09, "bonded": "C to 1 Co and 1 Si; H to 1 Co"}}, "at_the_top": {"bonds_to_the_slab_Å": {"C1–Si(s)": [1.86], "C1–Co(s)": [2.08], "H3–Co(s)": [1.49]}, "own_bonds_Å": {"C1–C4": 1.53, "C4–C7": 1.53}, "bader_charge_e": -0.85, "bader_charges_e": {"C1": -0.82, "C4": 0.07, "C7": 0.02}, "work_function_eV": {"clean": 4.79, "with_it": 4.5}, "d_band_centre_of_the_bonded_atoms_when_clean_eV": -1.05, "largest_move_of_a_slab_atom_Å": 0.16, "wavenumbers_cm-1": "318i 62 94 141 220 253 325 392 510 563 755 861 878 990 1014 1055 1183 1242 1282 1326 1379 1417 1423 1951 2700 2919 2950 2963 2984 3012", "structure_Å": "C1 0.00 0.00 1.61; H2 -0.89 -0.41 2.11; H3 -0.70 1.75 1.51; C4 1.12 0.33 2.59; H5 0.69 0.78 3.50; H6 1.79 1.09 2.16; C7 1.94 -0.90 2.97; H8 2.50 -1.29 2.08; H9 1.31 -1.73 3.33; H10 2.71 -0.67 3.73; Si(s) 0.52 -0.88 0.05; Co(s) -0.51 1.34 0.09"}}, "run_times": ["a search for a fragment's poses with the learned potential PET-MAD (106 atoms): 599 s on 16 vCPUs (AMD EPYC).", "a search for a step's saddles with the learned potential PET-MAD (106 atoms): 1,416 s on 16 vCPUs (AMD EPYC).", "rev-vdW-DF2 search for a saddle and its ends in our DFT code, with the learned potential PET-MAD choosing the steps, 2 runs (106 atoms): 502 to 989 s each on 16 vCPUs (AMD EPYC).", "rev-vdW-DF2 relaxation of a slab in our DFT code (96 atoms): 26 s on 16 vCPUs (AMD EPYC).", "rev-vdW-DF2 single point on a slab in our DFT code, with a search for lower electronic states, 3 runs (96 to 106 atoms): 18 to 629 s each on 16 vCPUs (AMD EPYC).", "r²SCAN+rVV10 single point on a slab in our DFT code, with a search for lower electronic states, 2 runs (96 to 106 atoms): 173 to 216 s each on 16 vCPUs (AMD EPYC).", "optB88-vdW single point on a slab in our DFT code, with a search for lower electronic states, 2 runs (96 to 106 atoms): 42 to 79 s each on 16 vCPUs (AMD EPYC).", "RPBE single point on a slab in our DFT code, with a search for lower electronic states, 2 runs (96 to 106 atoms): 36 to 91 s each on 16 vCPUs (AMD EPYC).", "searches for saddles and their ends with a learned potential, and not DFT (106 atoms): 20 s on one shared H100.", "rev-vdW-DF2 force constants of an adsorbate by finite differences in our DFT code, 2 runs (106 atoms): 697 to 876 s each on 16 vCPUs (AMD EPYC)."]}